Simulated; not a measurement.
{"formula": "ZrNBr", "space_group": "Pmmn", "property": "lattice thermal conductivity", "of": {"temperature_K": 300}, "method": {"name": "the phonons' Boltzmann equation with three-phonon, four-phonon and isotope scattering, and wave-like tunnelling between branches, on forces from r²SCAN+rVV10", "program": "The DFT code, phono3py 4.13 and FourPhonon 1.3, with our own scripts for the force constants", "known_error": "In our test of r²SCAN+rVV10 near 300 K on 14 crystals of layers or chains, and none of molecules, it was typically a factor of 1.4 from the measured value, and mostly too high."}, "notes": ["The conductivity is a mean over directions, for the perfect lattice as it is at 0 K, whether or not that survives to this temperature.", "The force constants were fitted to the forces in 156 randomly displaced supercells, with Born charges found by perturbation theory with r²SCAN.", "Across weak bonds the value is the least sure: in three layered crystals, other random supercells moved it by 11 to 24%, and the ratio of the best direction to the worst by up to 37%.", "The strongest bonds set the cubic forces' share, which says little of a loosely held atom.", "The carriers' medians are weighted by the heat that each mode carries, and that of the free path needn't be the product of the other two. These medians follow whichever modes still carry the heat, so more scattering can raise them.", "The carriers' speed along a direction is only its part that way, and the figures that name no direction are of the mean.", "Branches are counted from the lowest at each wavevector.", "The phonons' mesh has 1,995 wavevectors, and a listed mode's share of the heat is that of all its equivalent wavevectors together. The modes nearest Γ also stand for the longer waves that the mesh misses, so their shares, and those of the lowest frequencies, depend on the mesh. The four-phonon rates are sampled at random, so the lifetime and share of a mode that is scattered mostly that way can be far off.", "Tunnelling between branches is in the conductivity, and is left out of the shares of the heat and of the medians.", "The grains' walls are taken to scatter every phonon. The values by axis within one grain include tunnelling.", "Wavevectors q are in the reciprocal axes of the conventional cell.", "The remaining notes are on the crystal's structure and ground state.", "A real form can lie above another if it is made at high pressure or temperature. DFT can also misrank two forms, as r²SCAN puts rutile above anatase, and hcp Co above bcc.", "The gap in r²SCAN+rVV10 is typically 20 to 30% too narrow, by our tests."], "caution": "Some of these results are doubtful; see the notes after them.", "structure": {"origin_choice": 2, "cell": {"a": 3.611, "b": 4.103, "c": 8.701}, "sites": [["Zr", "2a", 0.25, 0.25, 0.1017], ["N", "2b", 0.25, 0.75, 0.032], ["Br", "2b", 0.25, 0.75, 0.6586]], "relaxed_in": "r²SCAN+rVV10", "starting_structure": "a measured one from the Crystallography Open Database"}, "values": {"conductivity_W_per_m_K": 7.7, "conductivity_by_axis_W_per_m_K": {"a": 13, "b": 9.2, "c": 0.8}, "isotopically_pure_conductivity_W_per_m_K": 7.8, "conductivity_in_100_nm_grains_W_per_m_K": 5.6, "conductivity_by_axis_within_one_100_nm_grain_W_per_m_K": {"a": 9.5, "b": 6.9, "c": 0.5}, "frequency_below_which_heat_is_carried_in_100_nm_grains_cm-1": {"50%": 118, "90%": 511}, "percent_of_heat_by_the_lowest_three_branches_in_100_nm_grains": 30, "lattice_thermal_diffusivity_mm2_per_s": 4.8, "isochoric_heat_capacity_MJ_per_m3_K": 1.59, "heat_carriers": {"median_free_path_nm": 16, "median_speed_km_per_s": 3.0, "median_lifetime_ps": 6.1, "percent_of_heat_capacity_that_carries_half_the_heat": 5.6}, "heat_carriers_along_the_best_direction": {"median_speed_km_per_s": 2.7, "median_lifetime_ps": 6.2, "percent_of_heat_capacity_that_carries_half_the_heat": 2.9}, "heat_carriers_along_the_worst_direction": {"median_speed_km_per_s": 1.5, "median_lifetime_ps": 29, "percent_of_heat_capacity_that_carries_half_the_heat": 0.13}, "frequency_below_which_heat_is_carried_cm-1": {"50%": 93, "90%": 483}, "percent_of_heat_by_frequency_cm-1": {"0 to 100": 53, "100 to 200": 24, "200 to 300": 5, "300 to 400": 2, "400 to 500": 7, "500 to 600": 6, "over 600": 3}, "percent_of_heat_by_branch": {"1": 7, "2": 13, "3": 23, "4": 14, "5": 9, "6": 4, "7 to 18": 31}, "modes_that_carry_the_most_heat": [{"branch": 3, "at": "q = (1/19, 0, 1/7)", "equivalent_wavevectors": 4, "frequency_cm-1": 32, "speed_km_per_s": 5.7, "lifetime_ps": 69, "percent_of_heat": 3.1}, {"branch": 3, "at": "q = (1/19, 0, 0)", "equivalent_wavevectors": 2, "frequency_cm-1": 30, "speed_km_per_s": 6.0, "lifetime_ps": 110, "percent_of_heat": 3.0}, {"branch": 2, "at": "q = (0, 1/15, 0)", "equivalent_wavevectors": 2, "frequency_cm-1": 22, "speed_km_per_s": 3.8, "lifetime_ps": 180, "percent_of_heat": 2.3}, {"branch": 2, "at": "q = (0, 1/15, 1/7)", "equivalent_wavevectors": 4, "frequency_cm-1": 24, "speed_km_per_s": 3.6, "lifetime_ps": 92, "percent_of_heat": 1.7}, {"branch": 2, "at": "q = (1/19, 0, 0)", "equivalent_wavevectors": 2, "frequency_cm-1": 19, "speed_km_per_s": 3.4, "lifetime_ps": 190, "percent_of_heat": 1.6}, {"branch": 3, "at": "q = (1/19, 1/15, 1/7)", "equivalent_wavevectors": 8, "frequency_cm-1": 40, "speed_km_per_s": 3.6, "lifetime_ps": 34, "percent_of_heat": 1.1}, {"branch": 2, "at": "q = (1/19, 0, 1/7)", "equivalent_wavevectors": 4, "frequency_cm-1": 21, "speed_km_per_s": 3.2, "lifetime_ps": 72, "percent_of_heat": 1.0}, {"branch": 3, "at": "q = (0, 1/15, 0)", "equivalent_wavevectors": 2, "frequency_cm-1": 27, "speed_km_per_s": 3.7, "lifetime_ps": 79, "percent_of_heat": 0.9}], "heat_capacity_weighted_anharmonic_linewidth_percent_of_frequency": 2.0, "cubic_forces_at_classical_thermal_displacements_percent_of_harmonic": 13, "four_phonon_percent_of_heat_carrying_phonons_scattering": 19, "tunnelling_percent_of_conductivity": 1}, "ground_state": {"method": "r²SCAN+rVV10", "program": "dft", "energy_above_hull_meV_per_atom": 43, "magnetic_order": "none"}, "notes_on_the_results": {"notes": ["The conductivity would be 40% higher without four-phonon scattering, and 4% lower in the relaxation-time approximation. The rise without four-phonon scattering is more than those collisions' share suggests, partly since it rests on modes with little other scattering, which are sampled coarsely.", "Our own correction for the longest sound waves, which phono3py's mesh samples poorly, gives 7% of the conductivity.", "By the fitted force constants, the lowest optical mode at Γ is 53 cm⁻¹, moving the atoms mostly along b, with 100% of its kinetic energy on Br; and the lowest mode of the waves that double the cell, at q = (0, 0, 1/2), is 22 cm⁻¹, moving the atoms mostly along b, with 62% of its kinetic energy on Zr and 29% on Br. Under 40 cm⁻¹ the fit can be off by tens of cm⁻¹, and can hide a weak instability. A mode can be low because its atoms are heavy, so these shares needn't show which atom is held most loosely.", "A separate calculation of its harmonic spectrum, by frozen waves, found no imaginary mode at its own wavevectors.", "The remaining notes are on the crystal's structure and ground state.", "The crystal lies 43 meV per atom above another structure of this formula, one from the Materials Project in space group R-3m."]}, "run_times": {"this_property": ["Drawing of randomly displaced supercells: 1 s on 4 vCPUs (AMD EPYC).", "r²SCAN+rVV10 single point, 158 runs: from 7 s (18 atoms, 8 k-points) to 30 s (30 atoms, 8 k-points) on 4 vCPUs (Intel Xeon), summing to 37 min.", "r²SCAN+rVV10 single point, 2 runs (30 atoms, 10 k-points): 5 to 7 s each on 16 vCPUs (Intel Xeon).", "r²SCAN DFPT permittivity and Born charges with their ground state (6 atoms, 120 k-points, further k-points of its own for the field's response): 30 s on 4 vCPUs (Intel Xeon).", "phono3py and FourPhonon, phonon Boltzmann transport with three-phonon scattering and randomly sampled four-phonon processes, after a fit of force constants to given forces (6 atoms, 1,995 three-phonon q-points): 3.5 min on 16 vCPUs (AMD EPYC).", "Together these used 3.5 vCPU-hours."]}}